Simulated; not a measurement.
{"formula": "Y2InSn2", "space_group": "P4/mbm", "property": "orbital make-up of the electronic states", "method": {"name": "r²SCAN, with Löwdin's projections of the states", "program": "our DFT code", "known_error": "In our tests on 61 crystals, our DFT code and VASP agreed within 0.05 eV on a centre and 1 point on a share nine times in ten, but another choice of orbitals often changes a share by 10 to 60% of itself, and typically moves a centre by 0.1 eV, or by 0.3 for an early metal's d and 0.7 for a metal's p."}, "notes": ["Our DFT code projects the states on free atoms' orbitals, made orthogonal by Löwdin's method, and our own script averages over energy, so counts and shares are approximate.", "A shell's centre is the mean energy of the middle 80% of its filled states, over all its element's atoms, and its marks are the means around their 10% and 90% points. Its count includes its share of the bonds, so a formally empty shell has one too.", "Energies are from the Fermi level, and states are counted down to −17 eV. A shell may have gaps between its marks, so its centre is a mean and needn't be a level. Weight in a distant band can pull a mark far out, and the centre too.", "Densities of states are of both spins, and are converged to about 5%, except beside narrow peaks and in dips. Those at the Fermi level are averaged over about 0.1 eV, so beside a steep edge they take in its tail.", "The rest of the states lies in shells that aren't named, such as most elements' outer s, or in no orbital, as between the atoms. Most metals' empty p shells aren't projected on, so their neighbours' counts and shares take in part of that weight.", "The d shell of Y is wide enough to take in part of the neighbours' states, so its weight in the filled states and at the Fermi level can be too high.", "These states are calculated without spin–orbit coupling, which would split In 5p and Sn 5p."], "values": {"filled_shells": {"Y 4d": {"electrons_per_atom": 2.1, "centre_eV": -2.24, "lower_mark_eV": -6.7, "upper_mark_eV": -0.4}, "In 5s": {"electrons_per_atom": 1.2, "centre_eV": -5.41, "lower_mark_eV": -8.6, "upper_mark_eV": -0.7}, "In 5p": {"electrons_per_atom": 2.1, "centre_eV": -3.14, "lower_mark_eV": -8.0, "upper_mark_eV": -0.9}, "Sn 5s": {"electrons_per_atom": 1.3, "centre_eV": -7.93, "lower_mark_eV": -9.7, "upper_mark_eV": -3.7}, "Sn 5p": {"electrons_per_atom": 2.9, "centre_eV": -2.92, "lower_mark_eV": -6.3, "upper_mark_eV": -1.0}}, "states_at_the_fermi_level_per_eV_per_atom": 0.49, "mean_states_per_eV_per_atom_in_ranges_from_the_fermi_level": {"−1.5 to 0 eV": 0.45, "−0.3 to 0 eV": 0.52, "0 to 0.3 eV": 0.43, "0 to 1.5 eV": 0.71}, "shares_at_the_fermi_level_percent": {"Y 4d": 53, "Sn 5p": 19, "In 5p": 10, "In 5s": 10, "Sn 5s": 4, "the rest": 6}, "states_at_the_fermi_level_per_eV_per_atom_of_its_element": {"Y 4d": 0.64, "In 5s": 0.23, "In 5p": 0.23, "Sn 5s": 0.047, "Sn 5p": 0.23}}, "structure": {"cell": {"a": 7.809, "c": 4.419}, "sites": [["Y", "4g", 0.1757, 0.6757, 0], ["In", "2b", 0, 0, 0.5], ["Sn", "4h", 0.3706, 0.8706, 0.5]], "relaxed_in": "r²SCAN", "starting_structure": "a calculated one from the Alexandria database"}, "ground_state": {"method": "r²SCAN", "program": "our DFT code", "energy_above_hull_meV_per_atom": 68, "magnetic_order": "none"}, "notes_on_the_results": {"notes": ["Within 1.5 eV of the Fermi level the density of states, per eV and atom and averaged over about 0.1 eV, is highest (1.21) at +1.40 eV. Within 1.5 eV of the Fermi level it is lowest (0.25) at −0.55 eV."]}, "run_times": {"this_property": ["Our DFT code, r²SCAN single point with density of states (10 atoms, 200 k-points, 1,215-point k-mesh for the density of states): 14 s on 16 vCPUs (AMD EPYC)."]}}